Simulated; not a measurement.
{"formula": "Sr2CaAg3Bi4", "space_group": "P-4m2", "property": "Bader charges", "method": {"name": "r²SCAN+rVV10, with Bader's analysis of the density", "program": "our DFT code", "known_error": "In our tests on over 100 crystals, our DFT code's and VASP's mean charges of an element differed by 0.01 e in the median, and by about 0.3 e at most, in perchlorates, where our DFT code's match a calculation with all the electrons."}, "notes": ["Sites are numbered by element in the order of the structure's list, and are given only where an element's atoms differ by 0.05 e or more.", "A Bader charge is not an oxidation state: in a salt it's usually smaller, and in an alloy it also counts how the atoms share the space.", "Our own script averages the atoms' charges, and gives any maximum of the density on a bond between two like atoms of a non-metal or metalloid to those atoms.", "Electrons between the atoms, as in an electride, count as an atom's unless the density has a maximum there.", "The values leave out spin–orbit coupling."], "values": {"mean_charges_e": {"Sr": 1.45, "Ca": 1.34, "Ag": -0.37, "Bi": -0.78}, "charges_of_unlike_sites_e": {"Bi1": -0.35, "Bi2": -0.35, "Bi3": -1.22}, "mean_basin_volumes_Å3": {"Sr": 22.8, "Ca": 15.3, "Ag": 26.3, "Bi": 39.1}}, "structure": {"cell": {"a": 4.856, "c": 12.565}, "sites": [["Sr", "2g", 0, 0.5, 0.2702], ["Ca", "1a", 0, 0, 0], ["Ag", "1b", 0.5, 0.5, 0], ["Ag", "2g", 0, 0.5, 0.6317], ["Bi", "1c", 0.5, 0.5, 0.5], ["Bi", "1d", 0, 0, 0.5], ["Bi", "2g", 0, 0.5, 0.8512]], "relaxed_in": "r²SCAN+rVV10", "starting_structure": "a calculated one from the Alexandria database"}, "ground_state": {"method": "r²SCAN+rVV10", "program": "our DFT code", "energy_above_hull_meV_per_atom": 84, "magnetic_order": "none"}, "run_times": {"this_property": ["Our DFT code, r²SCAN+rVV10 single point with Bader charges (10 atoms, 294 k-points): 46 s on 4 vCPUs (AMD EPYC)."]}}